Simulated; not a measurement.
{"material": "amorphous SiO₂/largely crystalline HfO₂ with an oxide layer of 75% Ti and 25% Ta", "family": "dipole layers between amorphous silica and largely crystalline hafnia", "design": {"dopant": "Ti", "codopant": "Ta", "share": 25}, "added_cations_1e14_per_cm2": {"Ta": 1.81, "Ti": 5.44}, "method": "Learned potentials made this structure. NEP89 quenched the two films, and PET-MAD relaxed them, and then, with every mass set to 25 u, melted the middle of the stack at 5000 K, held it at 3200 K for 4.5 ps, cooled it to 1400 K in 9 ps and then to 100 K, and relaxed it. r²SCAN at 500 eV (PAW, Γ point, dipole correction) then relaxed it for up to 12 steps, towards 0.12 eV/Å. Atoms tagged 0 stayed where the potentials put them, and those tagged 2 moved as one body. The undoped stacks' and crystalline oxides' values were calculated beforehand in the DFT code, with the same PAW files. A threshold shift is the vacuum step of a blank, which is the same stack with a layer of HfO₂, less this stack's.", "check_against_measurements": "This method missed its check: for six elements, differences between mean shifts were 0.32 V off, where 0.25 was allowed and predicting no change gives 0.44. That supports a large change's direction, and not its size. The other quantities are unchecked. Measured with Ti alone, in other stacks: about +0.25 V for 1 nm of its oxide (Maeng et al., Applied Physics Letters 96, 082905, 2010).", "limits": "There is no silicon channel, gate metal or fixed charge, and the layer was put at the interface by hand. The potentials have no explicit long-range electrostatics. PET-MAD's energies favour large dipoles more than r²SCAN's do, so it probably exaggerates differences between layers. The slab's free faces can set its gap. The melt's height is fixed by an assumed volume for each oxide, which the added thickness mostly repeats.", "note": "This is one small glass. Its step scatters from glass to glass by 0.6 to 1.2 V, depending on the layer, so only the mean of many is a prediction. A state's shares are as the DFT code divides it among the atoms, and another division would give other shares.", "zero_of_the_shifts": "The blank only adds HfO₂ to HfO₂, which should shift nothing, yet its vacuum step lies 0.26 ± 0.05 V from that of the stack with no layer, for an unknown cause. So the zero of these shifts is unsure by about that much, and those from the blank were mostly more negative than the measured ones.", "threshold_shift_of_all_cells_V": {"mean": -0.002, "standard_error": 0.066, "cells": 128, "mean_from_the_stack_with_no_layer": 0.263}, "r2SCAN": {"vacuum_step_hafnia_less_silica_eV": -1.247, "slab_gap_eV": 3.317, "highest_filled_state_shares": {"Si": 0.0, "O": 0.95, "Hf": 0.05, "Ti": 0.0, "Ta": 0.0}, "lowest_empty_state_shares": {"Si": 0.0, "O": 0.2, "Hf": 0.02, "Ti": 0.74, "Ta": 0.04}, "threshold_shift_V": -0.775, "largest_force_left_eV_per_angstrom": 0.044, "dopants": {"Ta": {"effective_coordination_number": 4.57, "oxygen_bond_angstrom": 1.918, "share_of_its_oxygens_on_Si": 0.5, "share_of_its_oxygens_on_Hf": 0.3}, "Ti": {"effective_coordination_number": 4.32, "oxygen_bond_angstrom": 1.859, "share_of_its_oxygens_on_Si": 0.24, "share_of_its_oxygens_on_Hf": 0.52}}, "Si_O_Si_bridges": 43, "oxygens_on_one_Si": 10, "O_O_bonds": 0}, "structure_from_the_learned_potentials": {"cell_angstrom": [10.5, 10.5, 29.0], "elements": "Si O Si O Si O Si Si O O O Si O Si O O O Si O O O O Si O Si O O O O Si O O O O O O Si Si Si Si Si O O O O O Si O O O O O O O O O Si O O O Si Si O O O Si O Si O O Si Si O O Hf Hf O O Hf O Hf O O O O Hf Hf O Hf O Hf O O Hf O O O O O Hf O Hf O O O O Hf O O O O Hf O O Hf O O Hf Hf O O Hf O Hf Hf O Hf O O O Hf O O O Hf O O O O O O Hf Hf O O O O O O O Ti Ta O O O Ti O Ti Ta O Ti O O O O Ti O Ti O", "tags": "0101000011111101111111011001100100101110100001111000001000010100110100101212211221211221122211122111212111112212111122111222121212212212221212221111111111111111111111111", "positions_angstrom": [[3.743, 9.258, 7.315], [5.492, 1.038, 13.371], [0.996, 9.025, 6.474], [2.975, 3.893, 10.313], [5.669, 6.847, 7.481], [3.729, 0.395, 7.528], [1.188, 6.043, 6.154], [9.689, 3.949, 5.923], [9.222, 9.76, 9.678], [1.685, 7.942, 13.09], [3.216, 1.357, 10.478], [8.749, 0.834, 9.306], [2.668, 6.338, 9.964], [1.908, 5.069, 10.593], [6.398, 7.084, 8.906], [4.908, 6.177, 12.64], [5.165, 2.772, 11.239], [7.869, 4.476, 12.258], [0.462, 4.694, 9.923], [0.955, 0.387, 9.996], [9.351, 3.822, 12.186], [2.851, 9.641, 14.811], [3.985, 4.706, 6.276], [9.435, 1.314, 13.113], [1.821, 1.003, 11.18], [5.349, 4.508, 5.35], [6.988, 3.467, 7.183], [8.922, 1.765, 10.61], [0.476, 10.068, 14.393], [10.188, 5.199, 8.588], [9.614, 4.097, 7.55], [1.29, 8.43, 10.47], [8.946, 6.193, 8.873], [3.477, 3.138, 6.514], [1.592, 5.422, 12.154], [4.702, 2.614, 8.596], [5.516, 2.53, 12.8], [5.442, 7.642, 12.01], [4.035, 2.692, 10.1], [4.295, 1.884, 7.211], [9.789, 2.298, 11.882], [2.595, 9.152, 6.166], [4.532, 5.652, 7.526], [8.241, 4.316, 5.217], [0.747, 9.041, 8.084], [4.493, 4.436, 16.132], [1.433, 6.384, 13.446], [6.886, 7.418, 11.202], [1.468, 6.439, 18.164], [8.18, 1.117, 6.179], [0.695, 7.567, 5.807], [9.844, 1.242, 8.188], [0.072, 10.287, 5.985], [0.232, 5.026, 5.336], [2.125, 10.447, 12.355], [2.716, 5.594, 5.75], [6.854, 4.629, 6.032], [5.634, 1.477, 6.399], [7.288, 1.22, 8.59], [4.488, 3.397, 13.814], [9.772, 1.103, 6.537], [0.371, 9.462, 9.569], [5.046, 8.304, 6.978], [3.22, 8.6, 8.708], [7.508, 5.025, 10.744], [7.508, 6.45, 9.931], [6.85, 6.189, 6.542], [2.845, 7.923, 10.118], [0.929, 5.877, 7.765], [10.278, 2.436, 5.739], [1.789, 9.472, 13.589], [7.044, 1.832, 7.094], [1.825, 8.356, 19.802], [3.144, 3.054, 21.77], [5.617, 1.21, 18.368], [1.895, 6.546, 23.356], [5.998, 4.801, 23.78], [9.328, 2.929, 18.187], [2.98, 10.062, 19.654], [0.749, 4.797, 23.783], [1.896, 3.049, 23.356], [5.514, 6.583, 15.107], [8.393, 3.048, 21.77], [6.98, 1.334, 19.918], [4.301, 10.092, 18.172], [9.807, 8.296, 22.252], [7.145, 3.049, 23.357], [9.628, 10.024, 18.337], [2.89, 3.023, 19.619], [0.751, 8.297, 23.777], [4.558, 8.301, 22.252], [5.672, 10.05, 21.967], [6.776, 3.03, 17.912], [5.571, 5.003, 18.068], [2.577, 1.643, 15.772], [0.751, 1.299, 23.779], [8.392, 6.552, 21.77], [1.769, 1.243, 19.867], [0.483, 8.196, 16.409], [5.569, 8.392, 18.238], [3.192, 4.802, 23.728], [8.099, 6.621, 19.606], [0.421, 6.545, 21.967], [7.188, 4.802, 16.108], [1.829, 4.77, 19.989], [6.99, 8.321, 19.822], [8.144, 10.048, 19.68], [8.454, 7.424, 15.592], [0.423, 3.049, 21.966], [3.142, 10.048, 21.769], [7.742, 10.24, 14.817], [9.808, 4.797, 22.253], [4.339, 4.707, 19.798], [9.516, 4.806, 20.08], [0.25, 1.301, 18.472], [4.326, 1.337, 20.094], [8.442, 1.302, 23.728], [1.894, 10.047, 23.354], [0.326, 8.323, 18.461], [4.088, 2.659, 17.892], [4.327, 8.308, 20.064], [9.808, 1.299, 22.252], [6.0, 1.299, 23.782], [7.144, 6.55, 23.355], [8.004, 3.069, 19.729], [3.193, 8.299, 23.727], [2.954, 6.533, 19.591], [3.192, 1.301, 23.722], [4.268, 6.655, 18.051], [8.439, 4.8, 23.725], [4.558, 4.8, 22.253], [6.744, 6.657, 17.966], [8.443, 8.3, 23.728], [8.392, 10.05, 21.771], [0.331, 4.799, 18.523], [5.672, 3.049, 21.968], [3.143, 6.549, 21.77], [6.001, 8.302, 23.779], [9.521, 1.348, 20.138], [0.419, 10.048, 21.966], [0.108, 6.233, 14.311], [4.56, 1.299, 22.251], [7.146, 10.049, 23.357], [5.672, 6.551, 21.965], [5.709, 8.714, 13.24], [9.525, 8.252, 20.147], [0.034, 1.006, 16.325], [8.501, 2.308, 15.379], [9.926, 4.768, 16.541], [7.778, 5.664, 13.356], [1.656, 0.047, 16.001], [4.391, 5.321, 14.321], [1.651, 10.16, 17.868], [6.847, 10.111, 18.093], [6.988, 4.85, 19.684], [9.323, 0.732, 14.803], [6.936, 3.298, 12.867], [7.285, 6.232, 15.002], [5.899, 10.034, 14.684], [5.382, 1.21, 16.043], [4.12, 2.509, 16.009], [4.134, 8.164, 11.124], [2.656, 5.906, 14.45], [9.496, 6.708, 18.108], [0.914, 2.254, 11.702], [10.062, 6.724, 16.014], [5.569, 8.953, 16.116], [8.446, 3.546, 16.602], [1.374, 3.074, 18.18]]}, "structure_after_r2SCAN": {"cell_angstrom": [10.5, 10.5, 29.0], "elements": "Si O Si O Si O Si Si O O O Si O Si O O O Si O O O O Si O Si O O O O Si O O O O O O Si Si Si Si Si O O O O O Si O O O O O O O O O Si O O O Si Si O O O Si O Si O O Si Si O O Hf Hf O O Hf O Hf O O O O Hf Hf O Hf O Hf O O Hf O O O O O Hf O Hf O O O O Hf O O O O Hf O O Hf O O Hf Hf O O Hf O Hf Hf O Hf O O O Hf O O O Hf O O O O O O Hf Hf O O O O O O O Ti Ta O O O Ti O Ti Ta O Ti O O O O Ti O Ti O", "tags": "0101000011111101111111011001100100101110100001111000001000010100110100101212211221211221122211122111212111112212111122111222121212212212221212221111111111111111111111111", "positions_angstrom": [[3.743, 9.258, 7.315], [5.684, 1.053, 13.193], [0.996, 9.025, 6.474], [2.986, 3.882, 10.193], [5.669, 6.847, 7.481], [3.729, 0.395, 7.528], [1.188, 6.043, 6.154], [9.689, 3.949, 5.923], [9.277, 9.806, 9.73], [1.949, 7.872, 12.982], [3.374, 1.357, 10.499], [8.758, 0.854, 9.31], [2.683, 6.352, 9.938], [1.954, 5.058, 10.545], [6.398, 7.084, 8.906], [5.028, 6.193, 12.577], [5.246, 2.924, 11.192], [8.02, 4.493, 12.184], [0.475, 4.72, 9.923], [1.094, 0.403, 9.886], [9.507, 3.846, 12.145], [3.124, 9.632, 14.618], [3.985, 4.706, 6.276], [9.671, 1.278, 12.989], [1.939, 0.999, 11.098], [5.349, 4.508, 5.35], [6.988, 3.467, 7.183], [8.985, 1.835, 10.567], [0.716, 10.008, 14.279], [10.188, 5.199, 8.588], [9.614, 4.097, 7.55], [1.308, 8.438, 10.47], [8.946, 6.193, 8.873], [3.477, 3.138, 6.514], [1.768, 5.331, 12.132], [4.702, 2.614, 8.596], [5.682, 2.57, 12.707], [5.541, 7.655, 11.934], [4.096, 2.729, 10.092], [4.295, 1.884, 7.211], [9.933, 2.329, 11.798], [2.595, 9.152, 6.166], [4.532, 5.652, 7.526], [8.241, 4.316, 5.217], [0.747, 9.041, 8.084], [4.818, 4.45, 16.042], [1.632, 6.335, 13.387], [6.991, 7.429, 11.148], [1.877, 6.483, 17.988], [8.18, 1.117, 6.179], [0.695, 7.567, 5.807], [9.844, 1.242, 8.188], [0.072, 10.287, 5.985], [0.232, 5.026, 5.336], [2.238, 10.398, 12.221], [2.716, 5.594, 5.75], [6.854, 4.629, 6.032], [5.634, 1.477, 6.399], [7.288, 1.22, 8.59], [4.696, 3.41, 13.774], [9.772, 1.103, 6.537], [0.416, 9.488, 9.569], [5.046, 8.304, 6.978], [3.22, 8.6, 8.708], [7.573, 5.006, 10.689], [7.544, 6.443, 9.894], [6.85, 6.189, 6.542], [2.872, 7.929, 10.124], [0.929, 5.877, 7.765], [10.278, 2.436, 5.739], [2.007, 9.409, 13.459], [7.044, 1.832, 7.094], [2.25, 8.401, 19.593], [3.592, 3.091, 21.557], [6.032, 1.243, 18.179], [2.343, 6.583, 23.144], [6.446, 4.837, 23.567], [9.717, 2.945, 17.972], [3.4, 10.101, 19.458], [1.196, 4.834, 23.57], [2.344, 3.085, 23.143], [5.714, 6.607, 15.018], [8.841, 3.084, 21.558], [7.408, 1.37, 19.711], [4.719, 10.132, 17.989], [10.255, 8.333, 22.039], [7.593, 3.086, 23.144], [10.044, 10.056, 18.131], [3.299, 3.05, 19.423], [1.199, 8.334, 23.564], [5.006, 8.337, 22.039], [6.12, 10.087, 21.754], [7.16, 3.087, 17.722], [5.989, 5.051, 17.892], [2.933, 1.658, 15.56], [1.198, 1.336, 23.566], [8.84, 6.588, 21.557], [2.184, 1.272, 19.657], [0.827, 8.174, 16.205], [5.98, 8.427, 18.061], [3.639, 4.839, 23.516], [8.515, 6.661, 19.416], [0.869, 6.582, 21.754], [7.537, 4.854, 15.902], [2.25, 4.8, 19.782], [7.417, 8.363, 19.63], [8.566, 10.086, 19.47], [8.702, 7.521, 15.447], [0.871, 3.086, 21.753], [3.59, 10.085, 21.556], [8.018, 10.241, 14.624], [10.256, 4.833, 22.04], [4.765, 4.729, 19.596], [9.946, 4.835, 19.865], [0.655, 1.35, 18.269], [4.754, 1.374, 19.898], [8.89, 1.339, 23.515], [2.342, 10.084, 23.141], [0.745, 8.353, 18.255], [4.457, 2.628, 17.708], [4.754, 8.347, 19.864], [10.256, 1.336, 22.04], [6.448, 1.335, 23.569], [7.592, 6.586, 23.142], [8.424, 3.107, 19.53], [3.64, 8.336, 23.514], [3.366, 6.572, 19.395], [3.64, 1.337, 23.509], [4.68, 6.693, 17.872], [8.887, 4.837, 23.512], [5.006, 4.837, 22.04], [7.162, 6.699, 17.768], [8.891, 8.336, 23.516], [8.84, 10.087, 21.558], [0.756, 4.834, 18.314], [6.12, 3.086, 21.755], [3.591, 6.586, 21.557], [6.449, 8.338, 23.566], [9.947, 1.392, 19.928], [0.867, 10.084, 21.754], [0.248, 6.241, 14.145], [5.008, 1.336, 22.038], [7.594, 10.086, 23.145], [6.119, 6.588, 21.752], [5.874, 8.74, 13.118], [9.961, 8.279, 19.933], [0.393, 1.046, 16.137], [8.839, 2.305, 15.24], [10.29, 4.792, 16.358], [7.95, 5.727, 13.226], [1.992, 0.089, 15.814], [4.572, 5.347, 14.268], [2.056, 10.188, 17.65], [7.264, 10.147, 17.889], [7.414, 4.895, 19.492], [9.613, 0.697, 14.67], [7.111, 3.308, 12.8], [7.504, 6.336, 14.872], [6.167, 10.074, 14.528], [5.748, 1.226, 15.854], [4.467, 2.52, 15.841], [4.209, 8.16, 11.076], [2.811, 5.869, 14.449], [9.889, 6.741, 17.903], [1.051, 2.275, 11.583], [10.291, 6.773, 15.866], [5.905, 8.976, 15.953], [8.813, 3.593, 16.407], [1.78, 3.11, 17.972]]}, "run_times": ["melt and quench of 2 cells with the learned potential PET-MAD, 64 runs (169 atoms): 2,321 to 8,262 s each on 4 vCPUs (AMD EPYC, Intel Xeon).", "r²SCAN relaxation, 128 runs (169 atoms): 108 to 1,834 s each on 16 vCPUs (AMD EPYC, Intel Xeon).", "HSE06 single point, 4 runs (169 atoms): 456 to 996 s each on 16 vCPUs (AMD EPYC, Intel Xeon)."]}